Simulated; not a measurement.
{"material": "amorphous Hf₄₇Si₂₈Zr₂₅ oxide", "family": "optical oxide films and glasses", "design": {"base": "Hf", "second": "Zr", "second_percent": 25, "third": "Si", "third_percent": 28, "fourth": null, "fourth_percent": 0}, "nominal_atomic_percent": {"Hf": 15.67, "O": 66.67, "Si": 9.33, "Zr": 8.33}, "method": "The learned potential PET-MAD-S 1.6 cooled 6 melts of about 100 atoms (starting temperature 4200 to 4300 K) at 93 to 96 K/ps, with its pressure corrected to DFT's, to 45% of their starting temperature, and then to 300 K in a few ps. r²SCAN+rVV10 then relaxed each glass's atoms and volume at 0 K. Springs kept the hot anions from pairing. So fast a quench leaves more disorder than a real glass has, and the composition may really crystallise or unmix. VASP then calculated the cells in r²SCAN+rVV10 at one k-point, without spin. A cell counts as relaxed if no force is over 0.15 eV/Å. A learned potential proposes how the ions follow a strain or a field, and directions in which it slides are pinned. That can leave one cell's modulus a fifth too high. The moduli are Voigt's averages, an upper bound. Neighbours are counted within 1.32 times the cation's usual distance to its three nearest anions, and their means are over the cations. The mean bond length averages each kind of bond's median. The formation energy is from the elements' crystals and molecules, whose runs had their own cutoff and k-meshes, with no correction. The electrons' responses are plain r²SCAN's. The spectrum is of independent electrons on a finer mesh, with the empty bands raised by HSE06's shift. Tauc's line is fitted where α is 30,000 to 200,000 per cm, and no gap is given where it ends well below the cells' lowest transitions. The index is at 633 nm, from ε∞ in a finite field, with that spectrum's dispersion.", "check_against_measurements": {"summary": "Against measurements on dense films and bulk glasses of oxides and oxynitrides, this method's mean error, and its root-mean-square error in a change, were: density 1% low and 5% (45 cases); Young's modulus 18% low and 21% (29 cases); index 1% high and 3% (34 cases); dielectric constant κ 3% low and 37% (76 cases); Tauc gap 13% low and 23% (31 cases, and 1 with no value). Over amorphous materials of all sorts, they were 1% high and 2% for 50 bond lengths, and 1% high and 13% for 53 coordination numbers. No formation energy or thermal conductivity was compared.", "properties": {"density": {"bar": "met", "least_change_taken_as_resolved": "12%"}, "Young's modulus": {"bar": "missed, with an error in a change of 21% (23% among films), against a bar of 11% and 64% for predicting no change", "least_change_taken_as_resolved": "26%"}, "refractive index": {"bar": "missed, with an error in a change of 4.1% among films, against a bar of 3.5% and 19% for predicting no change", "least_change_taken_as_resolved": "7%"}, "dielectric constant κ": {"bar": "missed, with an error in a change of 37% (45% among films), against a bar of 15% and 90% for predicting no change", "least_change_taken_as_resolved": "57%"}, "Tauc gap": {"bar": "missed, with an error in a change of 23%, against a bar of 9% and 39% for predicting no change", "least_change_taken_as_resolved": "26%"}, "mean bond length": {"bar": "missed, with an error in a change of 2.7% among films, against a bar of 2% and 22% for predicting no change", "least_change_taken_as_resolved": "4%"}, "mean coordination number": {"bar": "missed, with an error in a change of 13% (15% among films), against a bar of 10% and 69% for predicting no change", "least_change_taken_as_resolved": "17%"}}}, "density_g_per_cm3": {"mean": 6.348, "standard_error": 0.096, "cells": 6}, "youngs_modulus_gpa": {"mean": 116.186, "standard_error": 7.532, "cells": 6}, "refractive_index": {"mean": 1.934, "standard_error": 0.015, "cells": 4}, "static_dielectric_constant": {"mean": 14.051, "standard_error": 0.927, "cells": 4}, "tauc_gap_ev": {"mean": 5.519, "standard_error": 0.052, "cells": 4}, "mean_coordination": {"mean": 5.63, "standard_error": 0.064, "cells": 6}, "mean_bond_length_angstrom": {"mean": 2.012, "standard_error": 0.004, "cells": 6}, "formation_energy_ev_per_atom": {"mean": -3.46, "standard_error": 0.002, "cells": 6}, "reuss_lower_bound_on_youngs_modulus_gpa": 104.438, "neighbours": {"Hf": {"O": {"number": 6.287, "median_distance_angstrom": 2.104}}, "O": {"Hf": {"number": 1.478, "median_distance_angstrom": 2.104}, "Si": {"number": 0.568, "median_distance_angstrom": 1.635}, "Zr": {"number": 0.77, "median_distance_angstrom": 2.113}}, "Si": {"O": {"number": 4.054, "median_distance_angstrom": 1.635}}, "Zr": {"O": {"number": 6.16, "median_distance_angstrom": 2.113}}}, "spectrum": {"note": "Near and below the gap it includes the defect states that so fast a quench leaves.", "photon_energy_ev": [4.5, 5.0, 5.5, 6.0, 6.5, 7.0, 7.5, 8.0, 8.5], "epsilon_2": [0.0, 0.0, 0.046, 0.275, 1.0, 2.248, 3.355, 4.06, 4.196]}, "notes_on_the_results": {"remarks": ["HSE06's highest filled and lowest empty levels at Γ, which may be a defect's, lie 5.17, 5.39, 5.49, 5.53 eV apart in the cells. It puts the six levels on each side of the gap 1.16 eV further apart, on average, than r²SCAN does.", "Tauc's line is fitted to the cells' mean r²SCAN spectrum of independent electrons, raised by that much, where α is 30,000 to 200,000 cm⁻¹. α first reaches 10,000 cm⁻¹ at 5.70 eV and 100,000 cm⁻¹ at 6.40 eV.", "The cells' own indices are 1.929, 1.893, 1.961, 1.951, and those cells' mean density is 6.282 g/cm³."]}, "run_times": ["melt and quench on the learned potential PET-MAD-S 1.6 (with VASP's single points, to correct its pressure), 6 runs (99 to 102 atoms): 4,574 to 4,900 s each on 4 vCPUs (Intel Xeon).", "r²SCAN+rVV10 relaxation in VASP, 6 runs (99 to 102 atoms): 276 to 525 s each on 16 vCPUs (AMD EPYC, Intel Xeon).", "r²SCAN response to a field in VASP, 4 runs (99 to 102 atoms): 1,013 to 2,277 s each on 16 vCPUs (AMD EPYC, Intel Xeon).", "r²SCAN+rVV10 force constants in VASP, 4 runs (99 to 102 atoms): 526 to 678 s each on 16 vCPUs (AMD EPYC, Intel Xeon).", "r²SCAN+rVV10 elastic constants in VASP, 6 runs (99 to 102 atoms): 675 to 1,260 s each on 16 vCPUs (AMD EPYC, Intel Xeon).", "HSE06 levels in VASP, 4 runs (99 to 102 atoms): 179 to 342 s each on 16 vCPUs (AMD EPYC, Intel Xeon).", "r²SCAN optical spectrum in VASP, 4 runs (99 to 102 atoms): 460 to 800 s each on 16 vCPUs (AMD EPYC, Intel Xeon)."]}